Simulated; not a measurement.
{"formula": "Cs2RbCo(CN)6", "space_group": "P2_1/c", "property": "effective masses", "method": {"name": "r²SCAN without spin–orbit coupling or phonons, as the bare bands' conductivity masses, averaged over each edge's carriers at 300 K", "program": "The DFT code and BoltzTraP2 26.3.1"}, "notes": ["A carrier's mass is the harmonic mean over directions.", "The distance to the next band is the least at one k-point, among the states within 0.1 eV of the edge.", "A density-of-states mass gives the effective density of states at 300 K, and can lie under the conductivity mass where a band isn't parabolic.", "Values are capped at 50 mₑ. A heavier mass is only rough, and the interpolation's noise can make it far too light.", "Coordinates of k are in the reciprocal axes of the conventional cell.", "The remaining notes are on the crystal's structure and ground state.", "The gap in r²SCAN is typically 20 to 30% too narrow, by our tests.", "r²SCAN puts the magnetic metals Cr, Fe and Co too low in energy beside many of their compounds, so this crystal's energy above the hull may be too high."], "caution": "Some of these results are doubtful; see the notes after them.", "structure": {"cell": {"a": 7.75, "b": 8.274, "c": 13.471, "beta": 124.13}, "sites": [["Cs", "4e", 0.2209, 0.0738, 0.7466], ["Rb", "2a", 0, 0, 0], ["Co", "2d", 0.5, 0, 0.5], ["C", "4e", 0.2681, 0.1208, 0.4657], ["C", "4e", 0.3377, 0.6888, 0.9532], ["C", "4e", 0.4233, 0.0296, 0.3424], ["N", "4e", 0.121, 0.1935, 0.442], ["N", "4e", 0.2343, 0.6957, 0.4234], ["N", "4e", 0.377, 0.0516, 0.245]], "relaxed_in": "r²SCAN", "starting_structure": "a calculated one from the Open Quantum Materials Database"}, "values": {"electron_mass_mₑ": "over 50", "electron_masses_by_direction_mₑ": {"at 4° from a": 41, "along b": "over 50", "at 4° from the normal to the ab plane": "over 50"}, "electron_density_of_states_mass_mₑ": 22, "effective_density_of_conduction_states_at_300_K_per_cm3": 2.6e+21, "conduction_bottom_at": "zone-boundary point k = (0.5, 0.5, −0.5)", "distance_to_the_next_conduction_band_eV": 0.0, "hole_mass_mₑ": "over 50", "hole_masses_by_direction_mₑ": {"at 16° from the normal to the bc plane": 46, "along b": "over 50", "at 16° from c": "over 50"}, "hole_density_of_states_mass_mₑ": 30, "effective_density_of_valence_states_at_300_K_per_cm3": 4.1e+21, "valence_top_at": "zone-boundary point k = (0.5, 0.5, −0.5)", "distance_to_the_next_valence_band_eV": 0.0}, "ground_state": {"method": "r²SCAN", "program": "dft", "energy_above_hull_meV_per_atom": 26, "magnetic_order": "none"}, "notes_on_the_results": {"notes": ["Electrons, whose edge lies at the zone-boundary point k = (0.5, 0.5, −0.5): 41.4 mₑ at 4° from a, 63 along b and 150 at 4° from the normal to the ab plane, with a harmonic mean of 64. Their density-of-states mass, with all bands and valleys, is 22.2 mₑ. Two bands meet at the edge.", "Holes, whose edge lies at the zone-boundary point k = (0.5, 0.5, −0.5): 46.4 mₑ at 16° from the normal to the bc plane, 64 along b and 67 at 16° from c, with a harmonic mean of 58. Their density-of-states mass, with all bands and valleys, is 29.9 mₑ. Two bands meet at the edge.", "The interpolation failed our checks on a uniform k-mesh of 72 points, so these masses are from one of 200, with any finer points near the band edges.", "A check of the slopes at some points suggests that the interpolation makes the holes about 9% too heavy."], "on_the_method": {"known_error": "We have no test on bands as narrow as its electrons' and holes', whose masses depend strongly on the functional, and whose real carriers often hop as small polarons."}}, "run_times": {"this_property": ["r²SCAN single point with band energies, 9 runs (32 atoms, 18 k-points): from 13 s (bands at 25 k-points) to 78 s (bands at 320 k-points) on 16 vCPUs (AMD EPYC), summing to 7.2 min.", "r²SCAN single point with band energies (32 atoms, 18 k-points, bands at 1 k-point): 19 s on 4 vCPUs (AMD EPYC).", "BoltzTraP2, band interpolation and Boltzmann transport, 2 runs (32 atoms, 10 bands): 2 s (74 irreducible k-points) and 4 s (419 irreducible k-points) on 4 vCPUs (Intel Xeon).", "Together these used 2.0 vCPU-hours."]}}